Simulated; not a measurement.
{"formula": "Ce2PrTbN4", "space_group": "P2/m", "property": "magnetic ground state among collinear orders", "method": {"name": "r²SCAN", "program": "our DFT code", "known_error": "On compounds of Ce, Yb and the actinides in our tests, it told rightly whether a magnet has a net moment or is an antiferromagnet in 29 of 41, and gave moments to 30 of 43 that have no magnetic order. Its competing phases and elements may have used any of our builds. Put on one zero, their energies agreed within 0.13 meV per atom in nine of ten, but about one magnetic run in fifty ended in another state."}, "notes": ["The moments are spins alone, and a site's is that within a sphere whose radius is about 0.4 of its atom's shortest bond.", "A label such as Ce1 counts that element's sites, in the structure's order.", "Pr and Tb are calculated as trivalent, with their 4f electrons held in the core, so those moments and levels are left out. Their PAW files are pslibrary's, regenerated with an added f projector that was set by agreement with VASP.", "r²SCAN leaves the 4f electron of trivalent Ce at the Fermi level, which can make an insulator a metal. A partly filled 4f shell has several states in r²SCAN, and a calculation can end in one that is up to 0.1 eV per atom above the lowest.", "r²SCAN can give a metal moments that are too large, or that the real one lacks, and can choose the wrong order.", "The moment on Ce is the spin alone, without the orbital moment, which opposes the spin and is usually larger."], "caution": "Some of these results are doubtful; see the notes after them.", "structure": {"cell": {"a": 6.2, "b": 3.58, "c": 6.214, "beta": 109.41}, "sites": [["Ce", "1a", 0, 0, 0], ["Ce", "1f", 0, 0.5, 0.5], ["Pr", "1e", 0.5, 0.5, 0], ["Tb", "1g", 0.5, 0, 0.5], ["N", "2m", 0.2404, 0, 0.7369], ["N", "2n", 0.2475, 0.5, 0.2584]], "relaxed_in": "r²SCAN", "starting_structure": "a calculated one from the Alexandria database"}, "values": {"magnetic_order_without_the_4f_moments_of_Pr_and_Tb": "antiferromagnetic", "kind_of_order_is_decided_in_this_method": true, "net_moment_without_the_4f_moments_of_Pr_and_Tb_μB_per_formula_unit": 0.0, "site_moments_without_the_4f_moments_of_Pr_and_Tb_μB": {"Ce1": [0.61, -0.61], "Ce2": [0.31, -0.31]}, "list_of_orders": [{"order": "the ground state's order (spins opposed in none of the Ce1–Ce1 pairs at 3.58 Å, none of the Ce1–Ce2 pairs at 3.59 Å, half at 6.20 Å and half of the Ce2–Ce2 pairs at 6.21 Å)", "energy_meV_per_magnetic_atom": -4.5}, {"order": "parallel spins", "energy_meV_per_magnetic_atom": 0}, {"order": "spins opposed in none of the Ce1–Ce1 pairs at 3.58 Å, half of the Ce1–Ce2 pairs at 3.59 Å, half at 6.20 Å and half of the Ce2–Ce2 pairs at 6.21 Å", "energy_meV_per_magnetic_atom": 6.1}, {"order": "spins opposed in all of the Ce1–Ce1 pairs at 3.58 Å, half of the Ce1–Ce2 pairs at 3.59 Å, half at 6.20 Å and none of the Ce2–Ce2 pairs at 6.21 Å", "energy_meV_per_magnetic_atom": 6.7}]}, "ground_state": {"method": "r²SCAN", "program": "our DFT code", "energy_above_hull_meV_per_atom": 14}, "notes_on_the_results": {"notes": ["By their coarse meshes of k-points, the list's energies can be several meV off.", "Spins are parallel out to 3.59 Å, and opposed in half of the Ce1–Ce2 pairs at 6.20 Å and in half of the Ce1–Ce1 pairs at 6.21 Å. The spins form alternating (100) layers, 5.8 Å apart.", "This is the lowest state found from 14 collinear starts. The list's distances and energies, per Ce, are from rougher runs with fewer k-points, on the structure relaxed from parallel spins. With the full k-points, and relaxed only where that promised a gain, this state lies 5.5 meV per Ce below parallel spins. Relaxing this order promised next to no gain, so its structure is the one to which the parallel start relaxed. The list leaves out further states, from +6.2 up."]}}